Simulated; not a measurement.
{"formula": "LaAu2F8", "space_group": "I422", "property": "a calculation that gave no result", "of": {"calculation": "magnetocrystalline anisotropy", "settings": {"functional": "r2SCAN", "self-consistent": false}}, "method": {"name": "magnetocrystalline anisotropy, for the crystal as relaxed in r²SCAN", "program": "dft"}, "notes": ["The remaining notes are on the crystal's structure and ground state.", "Without a U, r²SCAN can turn an insulating oxide or halide with moments into a metal.", "r²SCAN can give a metal moments that are too large, or that the real one lacks, and can choose the wrong order."], "caution": "The crystal's structure or ground state is in some doubt; see the notes after the results.", "structure": {"cell": {"a": 5.736, "c": 11.115}, "sites": [["La", "2a", 0, 0, 0], ["Au", "4d", 0, 0.5, 0.25], ["F", "16k", 0.1635, 0.3124, 0.8781]], "relaxed_in": "r²SCAN", "starting_structure": "a calculated one from the Alexandria database"}, "ground_state": {"method": "r²SCAN", "program": "dft", "energy_above_hull_meV_per_atom": 95, "magnetic_order": "ferromagnetic", "kind_of_order_is_decided_in_this_method": false}, "notes_on_the_results": {"notes": ["The anisotropy is not settled, since the spins' response to spin–orbit coupling could not be solved.", "The remaining notes are on the crystal's structure and ground state.", "The magnetic order is undecided, since the lowest states are too close to rank with confidence.", "The ground state's Fermi level lies about 0.3 eV above a gap of about 1.6 eV, with 1 electron between them for every 11 atoms, and about 0.2 eV below a gap of about 0.4 eV, with 1 hole between them for every 11 atoms."]}, "run_times": {"this_calculation": ["r²SCAN single point with force-theorem magnetic anisotropy, stopped by an error (11 atoms, 245 k-points, spin-polarised): 31 s on 16 vCPUs (AMD EPYC)."]}}